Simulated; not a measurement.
{"formula": "Ca2MgPt4Sn3", "space_group": "P-4m2", "property": "optical response and colour of a metal", "method": {"name": "r²SCAN", "program": "dft", "known_error": "In our tests on 21 metals, its reflectance near 633 nm missed the measured one by 4 percentage points in the median, but by 19 to 28 in copper, TiN and AuAl₂, and in an earlier test by 38 in VN."}, "notes": ["The spectrum is that of independent particles, without local fields or spin–orbit coupling. The free electrons' damping isn't calculated, but taken as 0.1 eV. The transitions between bands are smeared by 0.1 eV, and their lifetimes, which would smooth peaks and dips, are left out.", "A reflectance is a flat surface's at normal incidence, and the colour is that of its mirror reflection in daylight. They and ε are means over polarisations. The film is free-standing and has that mean ε, and the sunlight is AM1.5G. The sphere is far smaller than the wavelength, and a value for a range is a mean over photon energy.", "The lowest plasmon is taken as the first energy at which ε₁ rises through zero with an ε₂ under 2, or under 5 if that zero is sharp. The strongest peak of energy loss can lie far higher. Over 8 eV ε₁ often grazes zero, so the plasmon can be many eV wide, and another zero could have counted. Its energy hasn't been tested against measurement."], "values": {"unscreened_plasma_energy_of_free_electrons_eV": 4.54, "least_unscreened_plasma_energy_over_polarisations_eV": 3.46, "polarisation_of_plasmon_and_onset": "across c", "lowest_plasmon_eV": 12.31, "interband_onset_eV": null, "reflectance_percent": {"450 nm": 43, "550 nm": 57, "633 nm": 63, "650 nm": 66}, "permittivity_at_633_nm": {"ε1": -8.4, "ε2": 8.7}, "interband_ε2": {"0.5 eV": 92, "0.75 eV": 50, "1 eV": 29, "1.25 eV": 21, "1.5 eV": 17, "2 eV": 8.3, "3 eV": 7.6, "5 eV": 5.7}, "plasmonic_quality_−ε1/ε2_at_633_nm": 0.97, "colour_CIELAB": {"L*": 80, "a*": 1, "b*": 14, "C*": 14}, "sunlight_absorbed_by_an_opaque_piece_percent": 35, "daylight_through_a_10_nm_film_percent": 45, "width_of_hyperbolic_range_eV": 0.0, "absorption_of_a_small_sphere_in_water_um2_per_um3": {"400 to 700 nm": 29, "700 to 1350 nm": 5.7}, "mean_interband_ε2_from_800_to_2500_nm": 37}, "structure": {"cell": {"a": 4.42, "c": 11.164}, "sites": [["Ca", "2g", 0, 0.5, 0.2551], ["Mg", "1a", 0, 0, 0], ["Pt", "1c", 0.5, 0.5, 0.5], ["Pt", "1d", 0, 0, 0.5], ["Pt", "2g", 0, 0.5, 0.8641], ["Sn", "1b", 0.5, 0.5, 0], ["Sn", "2g", 0, 0.5, 0.6314]], "relaxed_in": "r²SCAN", "starting_structure": "a calculated one from the Alexandria database"}, "ground_state": {"method": "r²SCAN", "program": "dft", "energy_above_hull_meV_per_atom": 74, "magnetic_order": "none"}, "notes_on_the_results": {"notes": ["The free electrons' plasma energy is 4.54 eV (5.0 across c and 3.5 along c). The plasmon is given for light polarised across c, where the crystal conducts best. That polarisation's ε₁ first rises through zero at 2.47 eV, but with an ε₂ of 8.2 that is too damped to count as a plasmon. The lowest zero that is sharp, or has little loss, is the plasmon at 12.31 eV.", "For light polarised across c, the ε₂ of the transitions between bands is already over 1 at 0.3 eV, the lowest energy that is looked at, so no onset is given. A clear window, in which it stays under 1 just above the plasmon, is looked for only where the plasmon lies under 5 eV.", "At 633 nm, by axis, ε is −4.7 + 9.1i across c and −16 + 8.0i along c. Depending on the polarisation, it reflects 54% across c and 81% along c, a contrast of 27 points.", "Between 0.5 and 5 eV, a small sphere of it in water absorbs with its most prominent peak at 2.70 eV, where its cross-section for each volume is 45 μm² per μm³ and ε is −3.1 + 3.5i for the polarisation that absorbs most. By 5 eV that cross-section has risen further, to 72. The sphere's plasmon needs ε₁ near −3.5 and a small ε₂.", "From 2.95 eV to 4.05 eV, ε₁ is negative for one polarisation and positive for another, and that is the widest of several such stretches. But to count as hyperbolic it has to be larger in size than ε₂ in both, and no such range is 0.05 eV wide. Within that stretch it comes nearest at 3.36 eV, where ε is −0.90 + 8.3i across c and 1.3 + 7.1i along c."]}, "run_times": {"this_property": ["r²SCAN single point with independent-particle optics (10 atoms, 294 k-points, 147-point k-mesh for the optics, 168 bands, k·p interpolation between the k-points): 1.8 min on 4 vCPUs (Intel Xeon)."]}}